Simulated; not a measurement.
{"material": "amorphous SiO₂/largely crystalline HfO₂ with an oxide layer of 50% Ca and 50% Sn", "family": "dipole layers between amorphous silica and largely crystalline hafnia", "design": {"dopant": "Sn", "codopant": "Ca", "share": 50}, "added_cations_1e14_per_cm2": {"Ca": 3.63, "Sn": 3.63}, "method": "Learned potentials made this structure. NEP89 quenched the two films, and PET-MAD relaxed them, and then, with every mass set to 25 u, melted the middle of the stack at 5000 K, held it at 3200 K for 4.5 ps, cooled it to 1400 K in 9 ps and then to 100 K, and relaxed it. r²SCAN at 500 eV (PAW, Γ point, dipole correction) then relaxed it for up to 12 steps, towards 0.12 eV/Å. Atoms tagged 0 stayed where the potentials put them, and those tagged 2 moved as one body. The undoped stacks' and crystalline oxides' values were calculated beforehand in the DFT code, with the same PAW files. A threshold shift is the vacuum step of a blank, which is the same stack with a layer of HfO₂, less this stack's.", "check_against_measurements": "This method missed its check: for six elements, differences between mean shifts were 0.32 V off, where 0.25 was allowed and predicting no change gives 0.44. That supports a large change's direction, and not its size. The other quantities are unchecked. No measured shift was compared for Ca. No measured shift was compared for Sn.", "limits": "There is no silicon channel, gate metal or fixed charge, and the layer was put at the interface by hand. The potentials have no explicit long-range electrostatics. PET-MAD's energies favour large dipoles more than r²SCAN's do, so it probably exaggerates differences between layers. The slab's free faces can set its gap. The melt's height is fixed by an assumed volume for each oxide, which the added thickness mostly repeats.", "note": "This is one small glass. Its step scatters from glass to glass by 0.6 to 1.2 V, depending on the layer, so only the mean of many is a prediction. A state's shares are as the DFT code divides it among the atoms, and another division would give other shares.", "zero_of_the_shifts": "The blank only adds HfO₂ to HfO₂, which should shift nothing, yet its vacuum step lies 0.26 ± 0.05 V from that of the stack with no layer, for an unknown cause. So the zero of these shifts is unsure by about that much, and those from the blank were mostly more negative than the measured ones.", "threshold_shift_of_all_cells_V": {"mean": -0.522, "standard_error": 0.074, "cells": 123, "mean_from_the_stack_with_no_layer": -0.273}, "r2SCAN": {"vacuum_step_hafnia_less_silica_eV": -1.311, "slab_gap_eV": 3.116, "highest_filled_state_shares": {"O": 0.94, "Si": 0.01, "Hf": 0.04, "Ca": 0.01, "Sn": 0.0}, "lowest_empty_state_shares": {"O": 0.6, "Si": 0.02, "Hf": 0.05, "Ca": 0.03, "Sn": 0.3}, "threshold_shift_V": -0.53, "largest_force_left_eV_per_angstrom": 0.102, "dopants": {"Ca": {"effective_coordination_number": 4.91, "oxygen_bond_angstrom": 2.338, "share_of_its_oxygens_on_Si": 0.25, "share_of_its_oxygens_on_Hf": 0.75}, "Sn": {"effective_coordination_number": 4.85, "oxygen_bond_angstrom": 2.0, "share_of_its_oxygens_on_Si": 0.29, "share_of_its_oxygens_on_Hf": 0.59}}, "Si_O_Si_bridges": 43, "oxygens_on_one_Si": 10, "O_O_bonds": 0}, "structure_from_the_learned_potentials": {"cell_angstrom": [10.5, 10.5, 29.0], "elements": "O Si O Si O O Si Si O Si O Si O O O O Si O O O O Si Si O O O Si O O O O O Si O O O O Si O O O O Si O O Si Si Si O O O Si O O Si O O O O O O Si Si O O O O O Si Si Si Si O Hf O O Hf O O O Hf Hf O O O Hf O Hf O Hf O O Hf O O O O Hf O O O O O Hf Hf O O Hf Hf O O Hf Hf O Hf O O Hf O O O O O O O O Hf O Hf O Hf O O O O O O Hf O O O Hf Hf Hf O O O O Ca O O Ca Sn O O O O Ca O Ca O Sn Sn Sn", "tags": "00111000011111000101011110011001010101110110101111110011011000000000001111222222211212111121222212111111212122222222212111122221112212121111211111111111111111111111", "positions_angstrom": [[10.264, 2.8, 5.384], [2.263, 7.018, 6.928], [3.96, 3.868, 10.516], [6.907, 10.468, 12.204], [4.122, 8.982, 9.861], [3.798, 2.827, 8.173], [10.419, 5.594, 7.424], [8.931, 3.667, 5.892], [3.517, 6.931, 5.925], [3.323, 7.714, 15.161], [2.34, 1.883, 10.354], [3.736, 2.463, 9.76], [7.484, 3.99, 11.047], [3.713, 8.739, 13.945], [2.628, 7.058, 8.509], [5.298, 7.05, 7.749], [6.586, 6.3, 8.341], [7.284, 7.584, 18.925], [7.691, 7.498, 8.406], [8.809, 6.317, 10.449], [1.378, 5.684, 6.745], [10.457, 2.494, 13.448], [4.029, 10.292, 13.588], [9.075, 2.327, 9.789], [0.666, 0.083, 11.016], [4.754, 1.205, 6.232], [3.985, 2.627, 6.569], [6.406, 9.807, 10.806], [1.275, 1.816, 12.841], [5.816, 10.239, 8.202], [1.142, 0.468, 6.014], [3.824, 0.704, 14.9], [9.658, 3.0, 8.454], [3.122, 0.164, 12.284], [2.437, 2.69, 6.02], [0.934, 5.095, 16.296], [10.167, 6.987, 8.2], [7.439, 5.614, 11.04], [4.766, 1.215, 10.047], [5.602, 0.156, 13.195], [7.506, 3.908, 5.106], [1.661, 8.305, 10.472], [5.237, 10.171, 9.738], [3.308, 9.922, 7.324], [9.507, 3.135, 12.252], [5.055, 7.336, 6.162], [0.621, 9.414, 9.903], [9.056, 7.431, 9.285], [6.318, 5.907, 9.894], [7.516, 1.434, 11.819], [9.6, 8.828, 9.88], [3.721, 5.074, 11.598], [1.452, 8.335, 6.42], [1.031, 9.946, 8.42], [3.074, 7.718, 9.923], [2.447, 4.911, 12.572], [5.306, 8.948, 5.938], [3.625, 6.528, 10.853], [7.4, 6.155, 12.573], [5.923, 6.235, 5.296], [10.247, 4.506, 8.606], [1.723, 9.815, 6.999], [6.281, 4.722, 5.868], [6.855, 5.044, 7.357], [4.933, 3.802, 5.94], [8.547, 2.899, 7.275], [9.44, 5.187, 6.202], [0.447, 2.175, 7.869], [0.943, 2.064, 6.299], [4.836, 10.209, 6.896], [1.878, 0.974, 11.615], [8.37, 2.658, 11.207], [8.148, 9.734, 16.283], [2.152, 4.886, 14.553], [0.613, 6.393, 23.83], [0.608, 8.835, 23.892], [9.362, 2.447, 23.469], [2.359, 6.442, 21.872], [4.108, 6.392, 23.829], [2.36, 1.195, 21.888], [2.359, 7.688, 23.461], [5.908, 6.276, 19.677], [9.451, 1.593, 14.29], [9.359, 9.167, 22.079], [3.164, 3.388, 15.229], [5.862, 2.447, 23.469], [3.981, 10.446, 20.199], [5.777, 1.208, 19.725], [5.793, 10.138, 18.245], [2.57, 6.559, 19.797], [5.856, 6.446, 21.871], [2.009, 8.285, 19.011], [0.612, 5.029, 22.354], [2.36, 3.913, 22.072], [7.611, 8.835, 23.894], [0.61, 3.591, 23.888], [7.688, 5.329, 20.214], [9.36, 7.691, 23.462], [2.428, 0.258, 18.055], [4.396, 7.638, 19.476], [9.424, 0.335, 18.155], [5.652, 5.119, 18.097], [4.153, 5.204, 20.275], [9.196, 6.625, 19.708], [4.11, 10.281, 22.37], [0.782, 0.131, 20.218], [9.363, 6.443, 21.875], [4.088, 3.859, 18.409], [7.611, 10.283, 22.372], [5.862, 3.917, 22.074], [7.611, 1.149, 23.847], [2.36, 2.444, 23.47], [0.61, 10.281, 22.37], [9.364, 3.913, 22.07], [7.613, 5.029, 22.351], [0.613, 1.148, 23.846], [4.108, 8.833, 23.89], [7.787, 9.492, 18.421], [4.111, 1.147, 23.845], [6.256, 7.709, 14.79], [9.222, 7.013, 14.914], [0.857, 1.346, 16.046], [4.093, 2.523, 19.912], [5.861, 9.171, 22.082], [7.614, 3.592, 23.884], [5.861, 1.199, 21.888], [5.859, 7.689, 23.461], [9.67, 3.042, 17.606], [2.711, 1.703, 16.3], [6.823, 4.524, 14.981], [4.11, 5.029, 22.353], [2.359, 9.168, 22.079], [9.552, 8.515, 19.264], [9.361, 1.194, 21.889], [4.665, 2.368, 17.221], [7.608, 6.394, 23.825], [2.559, 5.308, 18.289], [2.234, 1.575, 19.799], [0.578, 5.661, 20.056], [7.498, 10.491, 20.183], [4.109, 3.59, 23.886], [0.658, 4.223, 18.285], [9.3, 1.356, 16.317], [3.904, 9.27, 18.41], [3.993, 6.209, 14.885], [5.05, 4.983, 12.512], [7.994, 9.56, 12.99], [7.015, 2.576, 19.237], [8.823, 4.917, 13.917], [0.374, 3.895, 14.153], [0.745, 2.937, 19.932], [9.166, 1.94, 19.794], [0.194, 6.929, 16.291], [1.784, 7.119, 14.938], [3.638, 8.38, 16.594], [2.232, 2.868, 17.973], [0.363, 8.804, 16.714], [7.516, 3.94, 17.448], [7.513, 2.099, 16.23], [5.663, 2.391, 15.135], [9.638, 5.912, 17.886], [0.583, 9.626, 18.493], [7.973, 8.583, 14.702], [5.841, 5.941, 14.028]]}, "structure_after_r2SCAN": {"cell_angstrom": [10.5, 10.5, 29.0], "elements": "O Si O Si O O Si Si O Si O Si O O O O Si O O O O Si Si O O O Si O O O O O Si O O O O Si O O O O Si O O Si Si Si O O O Si O O Si O O O O O O Si Si O O O O O Si Si Si Si O Hf O O Hf O O O Hf Hf O O O Hf O Hf O Hf O O Hf O O O O Hf O O O O O Hf Hf O O Hf Hf O O Hf Hf O Hf O O Hf O O O O O O O O Hf O Hf O Hf O O O O O O Hf O O O Hf Hf Hf O O O O Ca O O Ca Sn O O O O Ca O Ca O Sn Sn Sn", "tags": "00111000011111000101011110011001010101110110101111110011011000000000001111222222211212111121222212111111212122222222212111122221112212121111211111111111111111111111", "positions_angstrom": [[10.264, 2.8, 5.384], [2.263, 7.018, 6.928], [3.987, 3.892, 10.527], [6.935, 10.573, 12.158], [4.115, 9.037, 9.848], [3.798, 2.827, 8.173], [10.419, 5.594, 7.424], [8.931, 3.667, 5.892], [3.517, 6.931, 5.925], [3.411, 7.919, 15.077], [2.34, 1.918, 10.281], [3.756, 2.497, 9.754], [7.462, 4.048, 11.057], [3.856, 8.892, 13.848], [2.628, 7.058, 8.509], [5.298, 7.05, 7.749], [6.586, 6.3, 8.341], [7.368, 7.914, 18.767], [7.691, 7.498, 8.406], [8.82, 6.321, 10.428], [1.378, 5.684, 6.745], [10.506, 2.646, 13.367], [4.084, 10.461, 13.527], [9.068, 2.353, 9.788], [0.688, 0.111, 11.012], [4.754, 1.205, 6.232], [3.985, 2.627, 6.569], [6.417, 9.866, 10.794], [1.315, 1.97, 12.743], [5.816, 10.239, 8.202], [1.142, 0.468, 6.014], [3.852, 0.883, 14.826], [9.658, 3.0, 8.454], [3.15, 0.284, 12.24], [2.437, 2.69, 6.02], [0.971, 5.37, 16.125], [10.167, 6.987, 8.2], [7.432, 5.666, 11.012], [4.788, 1.256, 10.046], [5.649, 0.332, 13.15], [7.506, 3.908, 5.106], [1.678, 8.319, 10.471], [5.24, 10.213, 9.732], [3.308, 9.922, 7.324], [9.545, 3.288, 12.183], [5.055, 7.336, 6.162], [0.633, 9.428, 9.91], [9.062, 7.446, 9.275], [6.298, 5.92, 9.884], [7.545, 1.532, 11.803], [9.614, 8.833, 9.887], [3.749, 5.14, 11.556], [1.452, 8.335, 6.42], [1.031, 9.946, 8.42], [3.092, 7.756, 9.901], [2.41, 5.075, 12.45], [5.306, 8.948, 5.938], [3.721, 6.59, 10.805], [7.366, 6.288, 12.505], [5.923, 6.235, 5.296], [10.247, 4.506, 8.606], [1.723, 9.815, 6.999], [6.281, 4.722, 5.868], [6.855, 5.044, 7.357], [4.933, 3.802, 5.94], [8.547, 2.899, 7.275], [9.44, 5.187, 6.202], [0.447, 2.175, 7.869], [0.943, 2.064, 6.299], [4.836, 10.209, 6.896], [1.886, 1.049, 11.564], [8.39, 2.749, 11.196], [8.187, 9.974, 16.179], [2.181, 5.103, 14.428], [0.691, 6.77, 23.663], [0.686, 9.211, 23.724], [9.44, 2.824, 23.301], [2.437, 6.819, 21.704], [4.186, 6.768, 23.661], [2.438, 1.571, 21.72], [2.437, 8.065, 23.293], [5.987, 6.61, 19.504], [9.508, 1.688, 14.157], [9.437, 9.544, 21.911], [3.243, 3.637, 15.054], [5.94, 2.823, 23.302], [4.051, 10.803, 20.029], [5.845, 1.555, 19.552], [5.86, 10.468, 18.09], [2.645, 6.896, 19.628], [5.934, 6.823, 21.703], [2.087, 8.631, 18.874], [0.69, 5.406, 22.186], [2.438, 4.289, 21.904], [7.689, 9.212, 23.726], [0.688, 3.968, 23.72], [7.76, 5.677, 20.054], [9.438, 8.067, 23.294], [2.504, 0.585, 17.887], [4.472, 7.975, 19.32], [9.503, 0.644, 18.007], [5.722, 5.467, 17.922], [4.224, 5.546, 20.095], [9.27, 6.968, 19.557], [4.188, 10.658, 22.202], [0.865, 0.484, 20.05], [9.441, 6.819, 21.707], [4.156, 4.214, 18.236], [7.689, 10.659, 22.204], [5.94, 4.294, 21.907], [7.689, 1.526, 23.679], [2.438, 2.821, 23.302], [0.688, 10.658, 22.203], [9.442, 4.289, 21.902], [7.691, 5.406, 22.183], [0.691, 1.524, 23.679], [4.186, 9.21, 23.722], [7.85, 9.811, 18.282], [4.189, 1.524, 23.678], [6.34, 7.828, 14.791], [9.324, 7.264, 14.786], [0.925, 1.737, 15.901], [4.169, 2.878, 19.743], [5.939, 9.548, 21.914], [7.692, 3.968, 23.717], [5.939, 1.575, 21.72], [5.937, 8.066, 23.293], [9.719, 3.374, 17.46], [2.782, 1.994, 16.168], [6.92, 4.71, 14.89], [4.188, 5.405, 22.185], [2.437, 9.544, 21.911], [9.627, 8.855, 19.146], [9.439, 1.57, 21.721], [4.756, 2.706, 17.068], [7.686, 6.771, 23.657], [2.62, 5.674, 18.098], [2.318, 1.923, 19.637], [0.657, 5.992, 19.904], [7.569, 10.853, 20.023], [4.187, 3.967, 23.718], [0.719, 4.549, 18.129], [9.38, 1.642, 16.186], [3.992, 9.596, 18.264], [4.044, 6.398, 14.828], [5.026, 5.036, 12.547], [8.023, 9.662, 12.919], [7.078, 2.922, 19.072], [8.923, 5.163, 13.829], [0.412, 4.047, 14.075], [0.816, 3.272, 19.767], [9.227, 2.278, 19.625], [0.291, 7.239, 16.155], [1.864, 7.387, 14.819], [3.72, 8.623, 16.488], [2.314, 3.215, 17.814], [0.442, 9.117, 16.567], [7.544, 4.23, 17.249], [7.59, 2.345, 16.09], [5.751, 2.594, 14.976], [9.756, 6.271, 17.739], [0.656, 9.94, 18.35], [8.016, 8.77, 14.653], [5.876, 6.093, 13.975]]}, "run_times": ["melt and quench of 2 cells with the learned potential PET-MAD, 64 runs (164 atoms): 2,916 to 5,098 s each on 4 vCPUs (AMD EPYC, Intel Xeon).", "r²SCAN relaxation, 128 runs (164 atoms): 119 to 1,020 s each on 16 vCPUs (AMD EPYC, Intel Xeon).", "HSE06 single point, 2 runs (164 atoms): 821 to 843 s each on 16 vCPUs (Intel Xeon)."]}